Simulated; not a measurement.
{"formula": "Sm3CuSnS7", "space_group": "P6_3", "property": "effective masses", "method": {"name": "r²SCAN without spin–orbit coupling or phonons, as the bare bands' conductivity masses, averaged over each edge's carriers at 300 K", "program": "Our DFT code and BoltzTraP2 26.3.1", "known_error": "We have no test with 4f electrons in the core, and in our tests against HSE06 with spin–orbit coupling, r²SCAN's mean masses were 8% off for the electrons of 12 semiconductors and 13% off for the holes of nine, which were mostly too light."}, "notes": ["A carrier's mass is the harmonic mean over directions.", "The distance to the next band is the least at one k-point, among the states within 0.1 eV of the edge.", "Spin–orbit coupling on its heavy atoms can change the masses markedly.", "Real 4f levels, which are left out, can lie within the gap, and then take the place of a band edge.", "Coordinates of k are in the reciprocal axes of the conventional cell.", "The remaining notes are on the crystal's structure and ground state.", "Sm is calculated as trivalent, with its 4f electrons held in the core, so their moment and levels are left out. Its PAW file is pslibrary's, regenerated with an added f projector that was set by agreement with VASP.", "Sm's empty 4f level may really lie below the conduction band, and narrow the gap.", "r²SCAN puts Cu's and Ag's filled d levels too high, so such a compound's gap is typically 0.6 to 1.1 eV too narrow, and can close.", "The ground state's values with spin–orbit coupling are our DFT code's without it, plus the changes that VASP finds in r²SCAN, since our DFT code can't add it with our PAW files that hold 4f electrons in the core."], "values": {"electron_mass_mₑ": 0.93, "electron_masses_by_direction_mₑ": {"in the ab plane": 2.1, "along c": 0.45}, "electron_density_of_states_mass_mₑ": 1.9, "effective_density_of_conduction_states_at_300_K_per_cm3": 6.4e+19, "conduction_bottom_at": "near k = (0, 0, 0.35)", "distance_to_the_next_conduction_band_eV": 0.24, "hole_mass_mₑ": 1.3, "hole_masses_by_direction_mₑ": {"in the ab plane": 1.0, "along c": 2.9}, "hole_density_of_states_mass_mₑ": 2.0, "effective_density_of_valence_states_at_300_K_per_cm3": 7e+19, "valence_top_at": "near k = (0, 0, 0.35)", "distance_to_the_next_valence_band_eV": 0.0}, "structure": {"cell": {"a": 9.921, "c": 6.256}, "sites": [["Sm", "6c", 0.1484, 0.3596, 0], ["Cu", "2a", 0, 0, 0.0981], ["Sn", "2b", "1/3", "2/3", 0.4317], ["S", "2b", "1/3", "2/3", 0.8114], ["S", "6c", 0.0851, 0.5645, 0.2585], ["S", "6c", 0.1103, 0.2574, 0.5715]], "relaxed_in": "r²SCAN", "starting_structure": "a calculated one from the Materials Project"}, "ground_state": {"method": "r²SCAN", "program": "our DFT code", "energy_above_hull_meV_per_atom": 0, "magnetic_order_without_4f_moments": "none"}, "run_times": {"this_property": ["Our DFT code, r²SCAN single point with band energies, 6 runs (24 atoms, 36 k-points): from 14 s (bands at 20 k-points) to 1.7 min (bands at 320 k-points) on 16 vCPUs (AMD EPYC), summing to 7.1 min.", "Our DFT code, r²SCAN single point with band energies (24 atoms, 36 k-points, bands at 2 k-points): 27 s on 4 vCPUs (AMD EPYC).", "BoltzTraP2, band interpolation and Boltzmann transport (24 atoms, 6 bands, 623 irreducible k-points): 16 s on 4 vCPUs (Intel Xeon).", "Together these used 1.9 vCPU-hours."]}}